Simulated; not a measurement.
{"series": "Grain boundaries in Al2O3 (corundum): twins by 180° about the boundary's normal", "what_changes": "the plane", "about": "These values are gathered from the members' own records, and the series may have further members that aren't given here. A pair of members is compared in the methods that have both. The methods disagree on it if two put it in opposite orders, each by more than any stated margin, and it's otherwise too close to tell if one is within that margin. Signs are counted likewise. A percentage is null where the mean size is within the margin. Agreement between methods doesn't show that they're right.", "quantities": [{"quantity": "the boundary's energy, in J/m²", "methods_and_checks": [{"for": ["Σ3 (0001) twin boundary", "(10-11) twin boundary", "(01-12) twin boundary", "(02-21) twin boundary"], "about": "DFT at 0 K in the DFT code, on the lowest form that a search with potentials found, but for any that was set aside. r²SCAN relaxed it, and HSE06 and PBEsol are single points, scaled to their own bulk volumes. The boundary has the crystal's own composition. The parted faces keep the boundary's repeat, with no larger reconstruction, and may keep part of the boundary. A larger repeat or a further search may find a weaker cut. Too few measurements could be compared to pass or fail our energies of oxides' boundaries. The mean error of r²SCAN was 0.83 J/m² for 2 loosely measured polycrystals, MgO and Al₂O₃ (45% of their size). Two or three ordered boundaries stood for each."}, {"for": ["(10-14) twin boundary", "(11-23) twin boundary", "Σ3 (10-10) twin boundary"], "about": "DFT at 0 K in the DFT code, on the lowest form that a search with potentials found, but for any that was set aside. r²SCAN relaxed it, and HSE06 and PBEsol are single points, scaled to their own bulk volumes. The boundary has the crystal's own composition. The parted faces keep the boundary's repeat, or a small multiple of it, with no larger reconstruction, and may keep part of the boundary. A larger repeat or a further search may find a weaker cut. Too few measurements could be compared to pass or fail our energies of oxides' boundaries. The mean error of r²SCAN was 0.83 J/m² for 2 loosely measured polycrystals, MgO and Al₂O₃ (45% of their size). Two or three ordered boundaries stood for each."}], "members": [{"member": "Σ3 (0001) twin boundary", "note": "On average its cut runs about 2 Å to one side of the boundary's plane, so one face may keep most or all of the boundary.", "r²SCAN": 0.724, "HSE06": 0.721, "PBEsol": 0.696}, {"member": "(10-11) twin boundary", "note": "Few or none of the search's random starts led straight to this form, so a lower one may well exist.", "r²SCAN": 1.222, "HSE06": 1.21, "PBEsol": 1.186}, {"member": "(01-12) twin boundary", "r²SCAN": 0.719, "HSE06": 0.726, "PBEsol": 0.625}, {"member": "(10-14) twin boundary", "r²SCAN": 1.953, "HSE06": 1.942, "PBEsol": 1.783}, {"member": "(11-23) twin boundary", "r²SCAN": 1.555, "HSE06": 1.541, "PBEsol": 1.48}, {"member": "(02-21) twin boundary", "r²SCAN": 1.763, "HSE06": 1.702, "PBEsol": 1.692}, {"member": "Σ3 (10-10) twin boundary", "note": "On average its cut runs about 2 Å to one side of the boundary's plane, so one face may keep most or all of the boundary.", "r²SCAN": 0.285, "HSE06": 0.28, "PBEsol": 0.276}], "agreement": {"margin": 0.02, "all methods": {"on_each_member's_sign": {"agree": 7, "disagree": 0}, "on_each_pair's_order": {"agree": 20, "disagree": 0, "too_close_to_tell": 1}}, "HSE06 against r²SCAN": {"on_each_member's_sign": {"agree": 7, "disagree": 0}, "on_each_pair's_order": {"agree": 20, "disagree": 0, "too_close_to_tell": 1}, "mean_difference": -0.0141, "mean_absolute_difference_as_percent_of_the_mean_size": 1.4, "mean_absolute_difference_in_changes_between_members_as_percent_of_their_mean_size": 2.9}, "PBEsol against r²SCAN": {"on_each_member's_sign": {"agree": 7, "disagree": 0}, "on_each_pair's_order": {"agree": 20, "disagree": 0, "too_close_to_tell": 1}, "mean_difference": -0.069, "mean_absolute_difference_as_percent_of_the_mean_size": 5.9, "mean_absolute_difference_in_changes_between_members_as_percent_of_their_mean_size": 8.3}}}, {"quantity": "the work of separation, in J/m²", "methods_and_checks": [{"for": ["Σ3 (0001) twin boundary", "(10-11) twin boundary", "(01-12) twin boundary", "(02-21) twin boundary"], "about": "DFT at 0 K in the DFT code, on the lowest form that a search with potentials found, but for any that was set aside. r²SCAN relaxed it, and HSE06 and PBEsol are single points, scaled to their own bulk volumes. The boundary has the crystal's own composition. The parted faces keep the boundary's repeat, with no larger reconstruction, and may keep part of the boundary. A larger repeat or a further search may find a weaker cut. Too few measurements could be compared to pass or fail our energies of oxides' boundaries. The mean error of r²SCAN was 0.83 J/m² for 2 loosely measured polycrystals, MgO and Al₂O₃ (45% of their size). Two or three ordered boundaries stood for each."}, {"for": ["(10-14) twin boundary", "(11-23) twin boundary", "Σ3 (10-10) twin boundary"], "about": "DFT at 0 K in the DFT code, on the lowest form that a search with potentials found, but for any that was set aside. r²SCAN relaxed it, and HSE06 and PBEsol are single points, scaled to their own bulk volumes. The boundary has the crystal's own composition. The parted faces keep the boundary's repeat, or a small multiple of it, with no larger reconstruction, and may keep part of the boundary. A larger repeat or a further search may find a weaker cut. Too few measurements could be compared to pass or fail our energies of oxides' boundaries. The mean error of r²SCAN was 0.83 J/m² for 2 loosely measured polycrystals, MgO and Al₂O₃ (45% of their size). Two or three ordered boundaries stood for each."}], "members": [{"member": "Σ3 (0001) twin boundary", "note": "On average its cut runs about 2 Å to one side of the boundary's plane, so one face may keep most or all of the boundary.", "r²SCAN": 3.02, "HSE06": 2.78, "PBEsol": 2.89}, {"member": "(10-11) twin boundary", "note": "Few or none of the search's random starts led straight to this form, so a lower one may well exist.", "r²SCAN": 3.25, "HSE06": 2.99, "PBEsol": 3.12}, {"member": "(01-12) twin boundary", "r²SCAN": 3.14, "HSE06": 2.88, "PBEsol": 3.02}, {"member": "(10-14) twin boundary", "r²SCAN": 2.38, "HSE06": 2.15, "PBEsol": 2.4}, {"member": "(11-23) twin boundary", "r²SCAN": 2.64, "HSE06": 2.36, "PBEsol": 2.6}, {"member": "(02-21) twin boundary", "r²SCAN": 2.89, "HSE06": 2.69, "PBEsol": 2.77}, {"member": "Σ3 (10-10) twin boundary", "note": "On average its cut runs about 2 Å to one side of the boundary's plane, so one face may keep most or all of the boundary.", "r²SCAN": 4.39, "HSE06": 4.12, "PBEsol": 4.26}], "agreement": {"margin": 0.04, "all methods": {"on_each_member's_sign": {"agree": 7, "disagree": 0}, "on_each_pair's_order": {"agree": 21, "disagree": 0}}, "HSE06 against r²SCAN": {"on_each_member's_sign": {"agree": 7, "disagree": 0}, "on_each_pair's_order": {"agree": 21, "disagree": 0}, "mean_difference": -0.249, "mean_absolute_difference_as_percent_of_the_mean_size": 8.0, "mean_absolute_difference_in_changes_between_members_as_percent_of_their_mean_size": 4.5}, "PBEsol against r²SCAN": {"on_each_member's_sign": {"agree": 7, "disagree": 0}, "on_each_pair's_order": {"agree": 21, "disagree": 0}, "mean_difference": -0.0929, "mean_absolute_difference_as_percent_of_the_mean_size": 3.2, "mean_absolute_difference_in_changes_between_members_as_percent_of_their_mean_size": 8.5}}}, {"quantity": "the excess volume, in Å³/Å²", "methods_and_checks": [{"for": ["Σ3 (0001) twin boundary", "(10-11) twin boundary", "(01-12) twin boundary", "(02-21) twin boundary"], "about": "DFT at 0 K in the DFT code, on the lowest form that a search with potentials found, but for any that was set aside. r²SCAN relaxed it, and HSE06 and PBEsol are single points, scaled to their own bulk volumes. The boundary has the crystal's own composition. The parted faces keep the boundary's repeat, with no larger reconstruction, and may keep part of the boundary. A larger repeat or a further search may find a weaker cut. Too few measurements could be compared to pass or fail our energies of oxides' boundaries. The mean error of r²SCAN was 0.83 J/m² for 2 loosely measured polycrystals, MgO and Al₂O₃ (45% of their size). Two or three ordered boundaries stood for each."}, {"for": ["(10-14) twin boundary", "(11-23) twin boundary", "Σ3 (10-10) twin boundary"], "about": "DFT at 0 K in the DFT code, on the lowest form that a search with potentials found, but for any that was set aside. r²SCAN relaxed it, and HSE06 and PBEsol are single points, scaled to their own bulk volumes. The boundary has the crystal's own composition. The parted faces keep the boundary's repeat, or a small multiple of it, with no larger reconstruction, and may keep part of the boundary. A larger repeat or a further search may find a weaker cut. Too few measurements could be compared to pass or fail our energies of oxides' boundaries. The mean error of r²SCAN was 0.83 J/m² for 2 loosely measured polycrystals, MgO and Al₂O₃ (45% of their size). Two or three ordered boundaries stood for each."}], "members": [{"member": "Σ3 (0001) twin boundary", "note": "On average its cut runs about 2 Å to one side of the boundary's plane, so one face may keep most or all of the boundary.", "r²SCAN": 0.07}, {"member": "(10-11) twin boundary", "note": "Few or none of the search's random starts led straight to this form, so a lower one may well exist.", "r²SCAN": 0.1}, {"member": "(01-12) twin boundary", "r²SCAN": -0.01}, {"member": "(10-14) twin boundary", "r²SCAN": 0.11}, {"member": "(11-23) twin boundary", "r²SCAN": 0.17}, {"member": "(02-21) twin boundary", "r²SCAN": 0.49}, {"member": "Σ3 (10-10) twin boundary", "note": "On average its cut runs about 2 Å to one side of the boundary's plane, so one face may keep most or all of the boundary.", "r²SCAN": 0.04}]}]}